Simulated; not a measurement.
{"formula": "ZrAu2", "space_group": "I4/mmm", "property": "relaxed structure and ground state", "method": {"name": "PBE+D3", "program": "dft", "in_general": "The crystal is relaxed with density functional theory in a plane-wave PAW code, using PBE+D3, with spin. That is PBE, a GGA functional, with the D3(BJ) correction for dispersion forces. DFT starts from a learned potential's guess (PET-MAD or PET-OMat) where that lies near the starting structure, and from the starting structure too where the guess goes far. A few collinear magnetic orders are tried wherever a moment survives, and the relaxation keeps the starting symmetry unless such an order lowers it. All this is at 0 K, for perfectly ordered crystals, without zero-point energy, spin–orbit coupling or a Hubbard U."}, "structure": {"cell": {"a": 3.547, "c": 8.77}, "sites": [["Zr", "2a", 0, 0, 0], ["Au", "4e", 0, 0, 0.3318]], "relaxed_in": "PBE+D3", "starting_structure": "a calculated one from the Materials Project", "before_relaxation": {"space_group": "I4/mmm", "cell": {"a": 3.57, "c": 8.831}, "sites": [["Zr", "2a", 0, 0, 0], ["Au", "4e", 0, 0, 0.3317]]}}, "values": {"volume_Å3_per_atom": 18.39, "density_g_per_cm3": 14.6, "formation_energy_eV_per_atom": -0.622, "band_gap_eV": 0.0, "magnetic_order": "none"}, "notes_on_the_results": {"notes": ["Relaxed ZrAu₂: space group I4/mmm, 3 atoms in the primitive cell, 18.39 Å³ per atom, 14.60 g/cm³", "Neighbours: Zr has 10 Au at 2.91 Å and 4 Zr at 3.55 Å. Au has 5 Au (4 at 2.89 and 1 at 2.95 Å) and 5 Zr at 2.91 Å.", "Formation energy: −0.622 eV per atom, from hcp Zr (space group P6_3/mmc) and fcc Au (space group Fm-3m).", "Magnetism: no moments. No lower state came from starting with parallel or opposed spins.", "Band gap (PBE+D3): none, so it is a metal. The density of states at the Fermi level, averaged over about 0.1 eV, is 0.57 per eV per atom."]}, "run_times": {"this_calculation": ["PBE+D3 single point, 8 runs: from 4 s (3 atoms, 147 k-points, spin-polarised) to 9 s (6 atoms, 288 k-points, spin-polarised, light settings) on 4 vCPUs (AMD EPYC), summing to 42 s.", "PBE+D3 relaxation, 2 runs (3 atoms): 5 s (600 k-points, 6 steps) and 13 s (4,000 k-points, 5 steps) on 4 vCPUs (AMD EPYC).", "PBE+D3 single point with band energies (3 atoms, 864 k-points, bands at 348 k-points): 19 s on 4 vCPUs (AMD EPYC).", "s-dftd3, D3 dispersion energies at several volumes (3 atoms): 1 s on 4 vCPUs (Intel Xeon).", "Together these used 5.3 vCPU-minutes."]}}